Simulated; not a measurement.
{"formula": "LuBi(BO3)2", "space_group": "R-3", "property": "refractive index and optical absorption", "method": {"name": "r²SCAN with spin–orbit coupling, by independent particles, with the shift that would give HSE06's gap without the coupling, and without excitons, local fields or phonons", "program": "dft", "known_error": "In our tests it missed 15 measured gaps of compounds of Tl, Pb or Bi by 0.4 eV on average, mostly too low, and eight refractive indices were 4% too high."}, "notes": ["Each transition is smeared by 0.1 eV, which limits how well an onset is placed.", "r²SCAN puts lutetium's filled 4f level too high, so it may form the valence top here or mix into it, where a real crystal's doesn't.", "The remaining notes are on the crystal's structure and ground state.", "With spin–orbit coupling a gap in r²SCAN is usually too narrow, so it needn't be nearer the real one than the gap without."], "values": {"refractive_index_at_long_wavelengths": 1.99, "electronic_permittivity": 3.95, "refractive_index_at_589_nm": 2.04, "refractive_index_at_589_nm_by_polarisation": {"across c": 2.07, "along c": 1.98}, "birefringence_at_long_wavelengths": 0.074, "birefringence_at_589_nm": 0.082, "abbe_number": 25, "onset_of_direct_absorption_at_1_per_μm_eV": 4.45, "onset_above_band_gap_eV": 0.12, "onset_of_direct_absorption_at_10_per_μm_eV": 4.46, "direct_absorption_at_589_nm_per_μm": 0, "efficiency_of_an_ideal_solar_cell_0.5_μm_thick_by_direct_absorption_percent": 0.0}, "structure": {"cell": {"a": 5.025, "c": 16.617}, "sites": [["Lu", "3a", 0, 0, 0], ["Bi", "3b", 0, 0, 0.5], ["B", "6c", 0, 0, 0.2528], ["O", "18f", 0.0215, 0.2844, 0.7473]], "relaxed_in": "r²SCAN", "starting_structure": "a calculated one, made by putting other elements into a structure from the Materials Project or the Crystallography Open Database and relaxing it with the learned potential PET-OMat"}, "ground_state": {"method": "r²SCAN", "program": "dft", "energy_above_hull_meV_per_atom": 11, "magnetic_order": "none"}, "notes_on_the_results": {"notes": ["Every transition is moved up by 0.86 eV, which without the coupling would make the least direct gap 5.38 eV, as in HSE06. The coupling narrows r²SCAN's least direct gap by 0.93 eV, to 3.60 eV, which the shift makes 4.45 eV. It narrows r²SCAN's band gap by 0.92 eV, and the same change turns the 5.25 eV in HSE06 into 4.33 eV.", "All polarisations reach 1 per μm together, at 4.45 eV.", "Up to 11 eV, the mean ε₂, smoothed by 0.1 eV, has peaks of 3.8 at 4.7 eV, 1.8 at 5.6 eV, 4.3 at 6.9 eV and 4.7 at 8.7 eV.", "Without the coupling, by the same functional and shift, absorption would reach 1 per μm at 5.38 eV, which is 0.13 eV above its band gap of 5.25 eV; the spread between polarisations would be 0.12 eV; the index at 589 nm would be 1.99; the Abbe number would be 34.0; a film's efficiency would be 0.0%.", "The remaining notes are on the crystal's structure and ground state.", "Without spin–orbit coupling, a wide gap in r²SCAN of an oxide of Bi is typically within about 10% of the measured edge of absorption."]}, "run_times": {"this_property": ["r²SCAN single point (10 atoms, 81 k-points): 4 s on 4 vCPUs (Intel Xeon).", "HSE06 single point with band energies (10 atoms, 50 k-points, bands at 3 k-points): 19 s on 16 vCPUs (Intel Xeon).", "r²SCAN+SOC single point with band energies (10 atoms, 81 k-points, with a search for the band edges over many further k-points): 5 s on 16 vCPUs (AMD EPYC).", "r²SCAN+SOC single point with independent-particle optics (10 atoms, 128 k-points, 8,192-point k-mesh for the optics, 148 bands): 11 min on 16 vCPUs (Intel Xeon).", "r²SCAN single point with independent-particle optics (10 atoms, 128 k-points, 8,192-point k-mesh for the optics, 74 bands): 2.5 min on 16 vCPUs (Intel Xeon).", "r²SCAN single point with independent-particle optics (10 atoms, 196 k-points, 74 bands, k·p interpolation between the k-points): 38 s on 4 vCPUs (Intel Xeon).", "Together these used 3.6 vCPU-hours."]}}